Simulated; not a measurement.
{"formula": "ScCrC2", "space_group": "P6_3/mmc", "property": "vacancy", "of": {"defect": "Cr vacancy", "charge": 0}, "method": {"name": "r²SCAN supercell, relaxed in a fixed cell", "program": "dft", "known_error": "In 25 pure metals the vacancy's energy was 0.3 eV from the measured one on average and up to 1.1 eV off; no alloy or metallic compound was checked, and of magnetic compounds only two oxides, whose O vacancies were 0.3 and 0.9 eV too high."}, "notes": ["It is in an antiferromagnetic supercell of 96 atoms that repeats every 10.6 Å.", "In the compound the chemical potential of Cr is at most its element's, and wherever it is lower, the vacancy costs less by as much.", "The remaining notes are on the crystal's structure and ground state.", "r²SCAN puts the magnetic metals Cr, Fe and Co too low in energy beside many of their compounds, so one that has been made can seem unstable, most of all where that element is among its competing phases.", "r²SCAN can give a metal moments that are too large, or that the real one lacks, and can choose the wrong order."], "structure": {"cell": {"a": 3.266, "c": 9.005}, "sites": [["Sc", "2a", 0, 0, 0], ["Cr", "2c", "1/3", "2/3", 0.25], ["C", "4f", "1/3", "2/3", 0.6652]], "relaxed_in": "r²SCAN", "starting_structure": "a calculated one from the Materials Project"}, "values": {"formation_energy_with_its_atom_put_in_its_element_eV": 1.57, "the_same_with_no_atom_moved_eV": 2.29, "element_as": "antiferromagnetic bcc Cr (space group Im-3m)", "change_of_net_moment_muB": 0.2}, "ground_state": {"method": "r²SCAN", "program": "dft", "energy_above_hull_meV_per_atom": 1, "magnetic_order": "antiferromagnetic"}, "notes_on_the_results": {"notes": ["Relaxing moves the nearest atoms: 6 C by 0.03 Å outwards on average.", "A learned potential (PET-OMat) gave DFT its first guess, and found no other low minimum by pushing the atoms around this vacancy."]}, "run_times": {"this_property": ["The learned potential PET-OMat, relaxations of a supercell with a vacancy (95 atoms, 1 defect position): 52 s on 16 vCPUs (AMD EPYC).", "r²SCAN relaxation in a fixed cell, 2 runs (16 k-points, spin-polarised): 85 s (96 atoms, 5 steps) and 1.9 min (95 atoms, 6 steps) on 16 vCPUs (AMD EPYC).", "r²SCAN single point, 3 runs (spin-polarised): from 37 s (16 atoms, 1,134 k-points) to 7.3 min (95 atoms, 189 k-points) on 16 vCPUs (AMD EPYC), summing to 9.0 min.", "r²SCAN single point (16 atoms, 96 k-points, spin-polarised): 25 s on 4 vCPUs (AMD EPYC).", "Together these used 3.5 vCPU-hours.", "Its runs, timed or not, include those on the perfect crystal, but not any shared ones behind its element's energy."]}}